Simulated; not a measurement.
{"material": "amorphous Sb₄₀Ge₈Se₅₂", "nominal_atomic_percent": {"Ge": 8.0, "Sb": 40.0, "Se": 52.0}, "how_its_cells_were_made": "A learned potential (a NEP) cooled 6 melts of about 100 atoms (starting temperature 1200 K) at 0.7 K/ps, under 0.3 GPa, and another, PET-MAD, annealed them. VASP, in r²SCAN+rVV10 without spin, then relaxed each glass's atoms and volume at 0 K. The melts were cooled under a load, which was chosen to bring six trial glasses near their measured densities. So fast a quench leaves more disorder than a real glass has, and the composition may really crystallise or unmix.", "cell": "Number 2 of 6. One cell's values scatter about the glass's.", "atoms_in_the_cell": {"Ge": 8, "Sb": 40, "Se": 52}, "structure": {"method": "A learned potential's quench, last relaxed in r²SCAN+rVV10 by our DFT code.", "cubic_cell_side_angstrom": 14.477, "positions_angstrom": {"Ge": [[12.63, 14.26, 11.18], [4.63, 0.64, 10.82], [1.63, 11.86, 1.57], [11.75, 4.76, 7.77], [5.05, 12.7, 7.85], [12.68, 0.67, 5.15], [3.26, 10.43, 13.65], [4.52, 13.79, 13.92]], "Sb": [[4.29, 11.8, 2.59], [8.43, 3.75, 8.55], [12.09, 8.94, 1.18], [5.18, 2.1, 7.54], [2.36, 6.08, 0.84], [4.29, 8.81, 7.5], [8.69, 0.8, 5.56], [4.72, 4.7, 10.45], [10.7, 5.24, 13.74], [13.29, 10.86, 4.38], [9.34, 9.65, 1.83], [7.79, 11.19, 6.19], [8.06, 5.29, 0.34], [0.21, 13.89, 7.81], [3.61, 6.59, 5.6], [11.47, 2.97, 10.79], [2.87, 3.59, 2.21], [1.56, 4.11, 8.06], [10.51, 14.22, 14.14], [7.52, 13.32, 11.53], [7.93, 8.14, 14.19], [10.04, 10.97, 10.7], [7.57, 2.28, 13.78], [12.94, 11.76, 1.63], [5.72, 9.77, 9.93], [1.46, 1.74, 0.49], [13.52, 10.92, 12.52], [1.72, 10.09, 7.75], [10.65, 8.38, 5.66], [13.57, 2.98, 1.57], [5.14, 8.23, 2.87], [1.74, 0.8, 4.52], [11.1, 8.24, 10.25], [3.32, 8.9, 11.36], [0.99, 3.45, 12.69], [0.08, 7.81, 8.59], [5.72, 1.54, 3.4], [0.53, 6.17, 6.23], [7.41, 7.43, 10.14], [9.32, 5.27, 2.93]], "Se": [[1.65, 9.53, 0.67], [6.34, 5.63, 8.47], [9.2, 4.28, 11.09], [0.02, 1.74, 6.44], [5.34, 11.0, 0.35], [14.04, 1.23, 10.02], [13.31, 8.48, 11.64], [12.42, 9.17, 7.91], [3.96, 14.35, 2.16], [2.66, 8.08, 3.7], [11.08, 2.5, 8.21], [7.85, 0.11, 3.18], [11.55, 5.76, 1.78], [2.81, 5.28, 12.83], [14.02, 4.93, 14.26], [5.9, 6.39, 12.02], [9.65, 5.83, 7.54], [10.69, 10.84, 4.79], [5.52, 14.46, 6.1], [10.81, 13.21, 2.09], [7.48, 3.06, 5.7], [7.77, 10.3, 11.93], [12.71, 5.15, 5.66], [7.38, 14.06, 14.09], [10.99, 11.18, 13.15], [4.78, 7.17, 0.58], [10.35, 0.41, 10.88], [5.74, 6.08, 4.27], [2.03, 10.86, 10.23], [8.54, 8.99, 7.26], [5.13, 10.8, 5.96], [4.91, 12.78, 11.37], [13.14, 0.02, 13.49], [2.85, 6.1, 9.22], [13.96, 0.13, 3.22], [13.13, 8.37, 3.55], [3.18, 1.0, 9.01], [2.12, 12.57, 13.64], [10.24, 7.73, 12.99], [6.86, 1.18, 10.23], [13.01, 12.08, 10.21], [8.71, 7.8, 3.57], [9.9, 2.22, 0.5], [7.58, 12.55, 8.34], [0.57, 4.01, 3.46], [4.06, 1.66, 12.82], [5.95, 3.0, 1.28], [13.06, 5.25, 9.63], [1.92, 13.06, 5.76], [3.31, 3.38, 6.16], [10.9, 2.07, 4.6], [12.3, 13.4, 6.71]]}}, "density": {"method": "The volume that VASP's r²SCAN+rVV10 gave after the learned potential's quench.", "known_error": "It was about 4% under the measured density in 32 chalcogenide glasses and films.", "g_per_cm3": 5.23}, "thermal_conductivity": {"method": "Calculated by the harmonic theory of Allen and Feldman, in r²SCAN+rVV10 without spin, by our plane-wave PAW DFT code. That relaxed the cell's atoms again at its volume, to 0.003 eV/Å, and found its force constants by perturbation theory, at 300 eV and Γ. They were interpolated to 4×4×4 wavevectors, with the long-ranged forces of the Born charges. A mode's diffusivity sums its couplings to the others by the heat flux, and we gave that sum's delta function a Gaussian's standard deviation of 0.35 meV, which is four spacings of the lower half of the modes. The modes have Bose–Einstein statistics, and the structure is frozen at every temperature. Anharmonicity, the long free paths of sound waves, any electrons' heat and a film's interfaces are left out.", "known_error": "It usually reads low, and it failed its check on changes. For about 35 chalcogenide glasses and films at room temperature, it gave a median of about 0.75 of the measured value, and 0.6 to 1.15 for eight in ten. Most bulk selenides read about 0.7, as did Ge₂Sb₂Te₅, the best-measured film, while one laboratory's films and two Te-rich glasses mostly read high. It followed the changes among bulk Ge–Ga–Se glasses, but among like tellurides it did worse than assuming none. Other temperatures are unchecked, and many such glasses soften or crystallise below 600 K.", "at_300_k_w_per_m_k": 0.163, "along_x_y_and_z_at_300_k_w_per_m_k": [0.167, 0.156, 0.167], "by_temperature_w_per_m_k": {"100 K": 0.149, "150 K": 0.157, "200 K": 0.161, "250 K": 0.162, "300 K": 0.163, "400 K": 0.164, "500 K": 0.165, "600 K": 0.165}}, "dielectric_response": {"method": "Perturbation theory in r²SCAN+rVV10 by our DFT code, on one shifted k-point, with the ions' part from the harmonic modes at Γ. One soft mode can dominate that part in a cell.", "known_error": "These weren't checked against measurements, and defect levels in a quenched cell's gap can inflate them. In 99 chalcogenide cells the electronic constant was a median 6% above that of a method in VASP, and the static one 9%. In this cell, the program warned that the k-points may be too few for this response.", "electronic_dielectric_constant": 12.2, "static_dielectric_constant": 44.7, "mean_born_charges_e": {"Ge": 2.5, "Sb": 2.33, "Se": -2.17}}, "run_times": ["r²SCAN+rVV10 relaxation, perturbation theory with a field and Allen–Feldman sums in our DFT code (100 atoms): 1,460 s on 16 vCPUs (AMD EPYC)."]}